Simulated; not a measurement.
{"formula": "KCa2TcN4", "space_group": "Pmn2_1", "property": "electric field gradients and quadrupole couplings", "method": {"name": "r²SCAN", "program": "dft", "known_error": "In our tests on 74 crystals, 83 quadrupole couplings of various elements lay typically 10% from the measured ones, and within 25% four times in five, though small ones can be far off."}, "notes": ["The gradients are for atoms at rest. Vzz is the tensor's principal value of largest size. A coupling is the size of eQVzz/h, for the isotope's tabulated quadrupole moment Q (Stone, IAEA, INDC(NDS)-0833, 2021). A site's number counts its element's sites in the structure's order.", "The remaining notes are on the crystal's structure and ground state.", "One of its competing phases is an azide, and r²SCAN makes azides too stable beside N₂. So an azide can seem stable though the real one would release energy by giving off N₂.", "The gap in r²SCAN is typically 20 to 30% too narrow, by our tests."], "structure": {"cell": {"a": 8.42, "b": 5.829, "c": 5.627}, "sites": [["K", "2a", 0, 0.2173, 0], ["Ca", "4b", 0.248, 0.2962, 0.4872], ["Tc", "2a", 0, 0.8037, 0.4608], ["N", "2a", 0, 0.1092, 0.5103], ["N", "2a", 0, 0.7614, 0.1447], ["N", "4b", 0.1813, 0.6793, 0.5788]], "relaxed_in": "r²SCAN", "starting_structure": "a calculated one from the Alexandria database"}, "values": {"sites": {"K": {"Vzz_1e21_V_per_m2": 1.25, "asymmetry": 0.6, "isotope": "39K", "quadrupole_coupling_size_MHz": 1.82, "highest_NQR_line_MHz": 0.962}, "Ca": {"Vzz_1e21_V_per_m2": -3.66, "asymmetry": 0.3, "isotope": "43Ca", "quadrupole_coupling_size_MHz": 3.61, "highest_NQR_line_MHz": 0.767}, "Tc": {"Vzz_1e21_V_per_m2": 4.49, "asymmetry": 0.64, "isotope": "99Tc", "quadrupole_coupling_size_MHz": 14.0, "highest_NQR_line_MHz": 2.25}, "N1": {"Vzz_1e21_V_per_m2": -0.95, "asymmetry": 0.05, "Vzz_axis": "along a", "isotope": "14N", "quadrupole_coupling_size_MHz": 0.469, "highest_NQR_line_MHz": 0.357}, "N2": {"Vzz_1e21_V_per_m2": -1.09, "asymmetry": 0.22, "Vzz_axis": "along a", "isotope": "14N", "quadrupole_coupling_size_MHz": 0.538, "highest_NQR_line_MHz": 0.434}, "N3": {"Vzz_1e21_V_per_m2": 0.71, "asymmetry": 0.65, "Vzz_axis": "at 75° to its shortest bond (to Tc)", "isotope": "14N", "quadrupole_coupling_size_MHz": 0.35, "highest_NQR_line_MHz": 0.319}}}, "ground_state": {"method": "r²SCAN", "program": "dft", "energy_above_hull_meV_per_atom": 0, "magnetic_order": "none"}, "notes_on_the_results": {"notes": ["By Löwdin's projections, N1's p orbital along the axis of Vzz holds 1.45 electrons, and the two across it 1.39 each on average; N2's p orbital along the axis of Vzz holds 1.44 electrons, and the two across it 1.38 each on average; N3's p orbital along the axis of Vzz holds 1.43 electrons, and the two across it 1.40 each on average. These counts move charge from anions to cations, so they compare only between sites with like neighbours, and to about 0.03 electron. In our tests an imbalance of under 0.2 electron followed the gradient poorly."]}, "run_times": {"this_property": ["r²SCAN single point with electric field gradients (16 atoms, 150 k-points): 49 s on 4 vCPUs (Intel Xeon).", "r²SCAN single point (16 atoms, 150 k-points): 70 s on 4 vCPUs (Intel Xeon).", "Together these used 7.9 vCPU-minutes."]}}